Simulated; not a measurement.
{"formula": "C9H8N2O", "space_group": "P-1", "property": "effective masses", "method": {"name": "r²SCAN+rVV10 without spin–orbit coupling or phonons, as the bare bands' conductivity masses, averaged over each edge's carriers at 300 K", "program": "The DFT code and BoltzTraP2 26.3.1", "known_error": "We have no test on crystals of molecules or on bands as narrow as its electrons', whose masses depend strongly on the functional, and whose real carriers often hop as small polarons."}, "notes": ["A carrier's mass is the harmonic mean over directions.", "The distance to the next band is the least at one k-point, among the states within 0.1 eV of the edge.", "Coordinates of k are in the reciprocal axes of the conventional cell.", "The remaining notes are on the crystal's structure and ground state.", "In a crystal of molecules, the gap in r²SCAN+rVV10 was typically 35 to 45% narrower than by G₀W₀ in our tests."], "structure": {"cell": {"a": 5.504, "b": 6.929, "c": 10.215, "alpha": 95.79, "beta": 94.74, "gamma": 110.02}, "sites": [["C", "2i", 0.0282, 0.2447, 0.3365], ["C", "2i", 0.0222, 0.6581, 0.7819], ["C", "2i", 0.184, 0.5292, 0.7707], ["C", "2i", 0.3414, 0.8612, 0.3265], ["C", "2i", 0.3744, 0.3122, 0.8241], ["C", "2i", 0.374, 0.9035, 0.1956], ["C", "2i", 0.4078, 0.357, 0.6927], ["C", "2i", 0.448, 0.7313, 0.384], ["C", "2i", 0.4834, 0.1819, 0.882], ["H", "2i", 0.0163, 0.3325, 0.4288], ["H", "2i", 0.1187, 0.9113, 0.6724], ["H", "2i", 0.2202, 0.2323, 0.3371], ["H", "2i", 0.1574, 0.4183, 0.9592], ["H", "2i", 0.2254, 0.9292, 0.3829], ["H", "2i", 0.2813, 1.0034, 0.1546], ["H", "2i", 0.4156, 0.6931, 0.4831], ["H", "2i", 0.4601, 0.1521, 0.9831], ["O", "2i", 0.0681, 0.3172, 0.1142], ["N", "2i", 0.2322, 0.4255, 0.8708], ["N", "2i", 0.2877, 0.4931, 0.6627]], "relaxed_in": "r²SCAN+rVV10", "starting_structure": "a measured one from the Crystallography Open Database"}, "values": {"electron_mass_mₑ": 5.7, "electron_masses_by_direction_mₑ": {"at 10° from [1−10]": 3.4, "at 24° from [110]": 5.6, "at 5° from the normal to the ab plane": 18}, "electron_density_of_states_mass_mₑ": 6.1, "effective_density_of_conduction_states_at_300_K_per_cm3": 3.7e+20, "conduction_bottom_at": "zone-boundary point k = (0.5, 0, −0.5)", "distance_to_the_next_conduction_band_eV": 0.0, "hole_mass_mₑ": 2.6, "hole_masses_by_direction_mₑ": {"at 26° from a": 1.5, "at 17° from [111]": 3.0, "at 17° from [01−1]": 6.8}, "hole_density_of_states_mass_mₑ": 3.1, "effective_density_of_valence_states_at_300_K_per_cm3": 1.4e+20, "valence_top_at": "zone-boundary point k = (0.5, 0, −0.5)", "distance_to_the_next_valence_band_eV": 0.04}, "ground_state": {"method": "r²SCAN+rVV10", "program": "dft", "energy_above_hull_meV_per_atom": 180, "magnetic_order": "none"}, "notes_on_the_results": {"notes": ["The remaining notes are on the crystal's structure and ground state.", "Its volume ends 8% smaller than in the measured structure from which it began. The calculation leaves out thermal and zero-point expansion."]}, "run_times": {"this_property": ["r²SCAN+rVV10 single point with band energies, 5 runs (40 atoms, 24 k-points): from 8 s (bands at 82 k-points) to 20 s (bands at 320 k-points) on 16 vCPUs (AMD EPYC), summing to 70 s.", "BoltzTraP2, band interpolation and Boltzmann transport (40 atoms, 6 bands, 409 irreducible k-points): 7 s on 4 vCPUs (AMD EPYC).", "Together these used 19 vCPU-minutes."]}}